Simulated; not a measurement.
{"formula": "Ti4FeRu5", "space_group": "P4/mmm", "property": "magnetic moments under pressure", "method": {"name": "r²SCAN, from cells of slightly less and more volume with the shape and atoms relaxed, at 0 K", "program": "dft", "known_error": "In our tests of r²SCAN on three strongly magnetic metals, the net moment's fall with pressure was within 12% of the measured one in two of them, but three times too small in YFe₂, and in 29 crystals whose d ln m/d ln V was 1 or more, another meta-GGA found no magnetic order in half, and typically differed by a factor of two in the rest."}, "notes": ["The remaining notes are on the crystal's structure and ground state.", "r²SCAN puts the magnetic metals Cr, Fe and Co too low in energy beside many of their compounds, so one that has been made can seem unstable, most of all where that element is among its competing phases.", "r²SCAN can give a metal moments that are too large, or that the real one lacks, and can choose the wrong order."], "caution": "The crystal's structure or ground state is in some doubt; see the notes after the results.", "structure": {"cell": {"a": 3.06, "c": 15.16}, "sites": [["Ti", "2g", 0, 0, 0.194], ["Ti", "2g", 0, 0, 0.3979], ["Fe", "1a", 0, 0, 0], ["Ru", "1d", 0.5, 0.5, 0.5], ["Ru", "2h", 0.5, 0.5, 0.0974], ["Ru", "2h", 0.5, 0.5, 0.2985]], "relaxed_in": "r²SCAN", "starting_structure": "a calculated one from the Alexandria database"}, "values": {"log_moment_slope_with_log_volume": 0.48, "hydrostatic_bulk_modulus_GPa": 227}, "ground_state": {"method": "r²SCAN", "program": "dft", "energy_above_hull_meV_per_atom": 8, "magnetic_order": "antiferromagnetic", "kind_of_order_is_decided_in_this_method": false}, "notes_on_the_results": {"notes": ["With 2% less and more volume (steps of 0.02 in ln V), and the shape and atoms relaxed, in the same magnetic order, the pressure changes by +4.74 and −4.35 GPa, which is a bulk modulus of 227 GPa. Each 1% of volume changes a by 0.33% and c by 0.34%.", "The integral of the spin density's size, which is 0.51 μB per atom, changes by −0.94% when squeezed and by +0.98% when stretched, so d ln m/d ln V is 0.48.", "The remaining notes are on the crystal's structure and ground state.", "The magnetic order is undecided, since the lowest states are too close to rank with confidence."]}, "run_times": {"this_property": ["r²SCAN relaxation in a fixed cell, 5 runs (20 atoms, 324 k-points, spin-polarised): from 34 s to 1.8 min (both of those: 2 steps) on 16 vCPUs, summing to 5.6 min."]}}